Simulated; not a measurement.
{"formula": "LaOs4Sb12", "space_group": "Im-3", "property": "relaxed structure and ground state", "method": {"name": "vdW-DF3-opt2", "program": "VASP 6.6.1", "in_general": "The crystal is relaxed with density functional theory in VASP, a plane-wave PAW code, using vdW-DF3-opt2, a nonlocal van der Waals functional, with spin. DFT starts from a learned potential's guess (PET-MAD or PET-OMat) where that lies near the starting structure, and from the starting structure too where the guess goes far. A few collinear magnetic orders are tried wherever a moment survives, and the relaxation keeps the starting symmetry unless such an order lowers it. All this is at 0 K, for perfectly ordered crystals, without zero-point energy, spin–orbit coupling or a Hubbard U. VASP gives the energies, forces and stresses, and our own optimiser moves the atoms and the cell, with the stress corrected for the finite cutoff."}, "values": {"volume_Å3_per_atom": 24.27, "density_g_per_cm3": 9.5, "formation_energy_eV_per_atom": -0.166, "band_gap_eV": 0.0, "magnetic_order": "none"}, "structure": {"cell": {"a": 9.38}, "sites": [["La", "2a", 0, 0, 0], ["Os", "8c", 0.25, 0.25, 0.25], ["Sb", "24g", 0, 0.1571, 0.3397]], "relaxed_in": "vdW-DF3-opt2", "starting_structure": "a calculated one from the Materials Project", "before_relaxation": {"space_group": "Im-3", "cell": {"a": 9.366}, "sites": [["La", "2a", 0, 0, 0], ["Os", "8c", 0.25, 0.25, 0.25], ["Sb", "24g", 0, 0.1574, 0.3404]]}}, "notes_on_the_results": {"notes": ["Relaxed LaOs₄Sb₁₂: space group Im-3, 17 atoms in the primitive cell, 24.27 Å³ per atom, 9.50 g/cm³", "Neighbours: La has 12 Sb at 3.51 Å [distorted icosahedron]. Os has 6 Sb at 2.64 Å [octahedron, angles 85 to 95°]. Sb has 2 Os at 2.64 Å (125° apart), 2 Sb at 2.95 and 3.01 Å and 1 La at 3.51 Å.", "Formation energy: −0.166 eV per atom, from double hcp La (space group P6_3/mmc), hcp Os (space group P6_3/mmc) and rhombohedral Sb (space group R-3m).", "Magnetism: no moments survive from a start with parallel spins.", "Band gap (vdW-DF3-opt2): none, so it is a metal. Its Fermi level lies about 0.5 eV below a gap of about 0.6 eV, with 1 hole between them for every 17 atoms."]}, "run_times": {"this_calculation": ["VASP, vdW-DF3-opt2 single point, 2 runs (17 atoms): 94 s (3×3×3 k-mesh, spin-polarised, light settings) and 2.4 min (5×5×5 k-mesh) on 32 vCPUs (Intel Xeon).", "The learned potential PET-OMat, finite-difference Hessian to precondition DFT's relaxation (17 atoms): 10 s on 4 vCPUs (AMD EPYC).", "VASP, vdW-DF3-opt2 relaxation (17 atoms, 4×4×4 k-mesh, 3 steps): 4.3 min on 32 vCPUs (AMD EPYC).", "VASP, vdW-DF3-opt2 single point with band energies (17 atoms, 5×5×5 k-mesh, bands at 23 k-points): 5.6 min on 32 vCPUs (Intel Xeon).", "Together these used 7.4 vCPU-hours."]}}